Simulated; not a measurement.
{"series": "the passivants of one O vacancy (at O214, a vacancy of O) in a stack of amorphous Al₂O₃ on amorphous InGa₃Zn₂O₈, by the passivant", "what_changes": "the passivant", "about": "These values are gathered from the members' own records, and the series may have further members that aren't given here. A pair of members is compared in the methods that have both. The methods disagree on it if two put it in opposite orders, each by more than any stated margin, and it's otherwise too close to tell if one is within that margin. Signs are counted likewise. A percentage is null where the mean size is within the margin. Agreement between methods doesn't show that they're right.", "quantities": [{"quantity": "the binding energy against the free atoms or radicals, in eV, with the Fermi level at mid-gap in amorphous InGa₃Zn₂O₈", "methods_and_checks": ["Plane-wave PAW DFT, with waves that fade out about a cutoff of 510 eV and end at 561, the one k-point (¼, ¼, ¼) and 0.01 eV of Gaussian smearing. The meta-GGA r²SCAN and the screened hybrid HSE06 each relaxed all the atoms, at a fixed lattice. The learned potential PET-MAD proposed the forms. Each defect is in its lowest held charge, and a group such as OH is whole unless a note says otherwise. A layer's band edges are calculated apart, in the same functional on a k-mesh, and lined up by the potential at its inner atoms. They are the bulk material's, and lack a thin layer's confinement, though a monolayer's are those of the lone sheet. A crystal's have r²SCAN's shift from spin–orbit coupling, which nothing else has, and a glass's lie in the tails of its bands. Against 10 measured activation energies of H₂'s reaction with dangling bonds and of the H's loss, with zero-point terms, HSE06 was 0.35 eV off on average (16% of their size). That missed our marks, but beat predicting no change between like cases. The others' mean misses were: HISS 0.36 eV (17%), r²SCAN 0.39 eV (18%). At the Si and Ge of a channel, its barriers counted from H₂ in the gas were on average 0.33 eV too low (21%), and its energies to free an H atom 0.48 eV too high (18%). Some of the measured barriers count from H₂ dissolved in the oxide, which could move that first error by 0.1 eV (6%) either way. Those are all in Si, SiGe, SiC or SiO₂, and no other material's, passivant's or step's energy was checked. r²SCAN's anharmonic X–H stretches were on average 2.6% from 12 measured ones, some of them on free surfaces. That failed our check, as it did no better between like cases than predicting no change. Against 10 measured levels of dangling bonds at Si and SiC under SiO₂, HSE06 was 0.58 eV off on average (28% of the gap). That failed our check, as it did no better between like cases than predicting no change. On Si its +1/0 levels were on average 0.31 eV too low (28%), and its 0/−1 levels 0.13 eV too high (12%). On SiC those of a C adatom over a second-layer C, which may not be the measured centre, were 2.01 eV too high (62%). Against 46 measured levels of main-group defects in bulk crystals, placed in the middle of such stacks' channels, HSE06 gave a value for 43, and was 0.13 eV off on average (7% of the gap). That missed our marks, but beat predicting no change between like cases. Against 24 measured levels of transition metals placed likewise, HSE06 was 0.18 eV off on average (13% of the gap). That passed our check. Against 9 measured levels in insulators, which are less surely assigned, HSE06 gave a value for 7, and was 0.54 eV off on average (8% of the insulator's calculated gap), mostly too low. That missed our marks, but beat predicting no change between like cases. Against 36 measured valence offsets at insulators, HSE06 was 0.73 eV off on average (36% of their size), mostly too low. That missed our marks, but beat predicting no change between like cases. HSE06's isotropic hyperfine couplings were a median of 22% from 9 measured ones. That missed our marks, but beat predicting no change between like cases."], "members": [{"member": "2 H", "note": "At mid-gap HSE06 has the charge +2 when bare, and +4 with the passivant. Bare: In HSE06's charge +2 the atoms that have moved or rebonded reach nearly or right across the cell, so that form may need its own periodic images. In HSE06's charge +4 the passivant has left the vacancy's neighbours, and bonds only to O197 and O93. That charge's energies and levels are those of the open vacancy with the passivant beside it. Bare: In r²SCAN charge 0 lies 0.20 eV lower, by its relaxation alone, once the defect has moved to a site nearby, which isn't counted here. Bare: In HSE06 these atoms have left their sites in the clean stack, by up to 1.8 Å: in charge +2, Al148. The energies and levels of such a charge include that rearrangement. With the passivant: In HSE06 these atoms have left their sites in the clean stack, by up to 1.9 Å: in charge +4, +2 and 0, Al148. The energies and levels of such a charge include that rearrangement. With the passivant: In charge +4 the atoms ended in different forms in HSE06 and r²SCAN, so part of their difference is one of structure.", "HSE06": 6.74, "HISS": 6.9}, {"member": "H", "note": "At mid-gap HSE06 has the charge +2 when bare, and +3 with the passivant. Bare: In HSE06's charge +2 the atoms that have moved or rebonded reach nearly or right across the cell, so that form may need its own periodic images. In HSE06's charge +3 the passivant has left the vacancy's neighbours, and bonds only to O93. That charge's energies and levels are those of the open vacancy with the passivant beside it. Bare: In r²SCAN charge 0 lies 0.20 eV lower, by its relaxation alone, once the defect has moved to a site nearby, which isn't counted here. Bare: In HSE06 these atoms have left their sites in the clean stack, by up to 1.8 Å: in charge +2, Al148. The energies and levels of such a charge include that rearrangement. With the passivant: In HSE06 these atoms have left their sites in the clean stack, by up to 2.0 Å: in charge +3, Al148; in charge +1, Ga28, Zn48 and Al148. The energies and levels of such a charge include that rearrangement. With the passivant: In HSE06's charge +1 the stack has rebonded well beyond the defect, and an atom over 5 Å away has moved by over 1 Å. Its energy and levels include that rearrangement."}, {"member": "N", "note": "At mid-gap HSE06 has the charge +2 when bare, and +4 with the passivant. Bare: In HSE06's charge +2 the atoms that have moved or rebonded reach nearly or right across the cell, so that form may need its own periodic images. In HSE06's charge +4 the passivated vacancy has moved or spread, by the test that the bare one has. Such a charge's energies and levels include that rearrangement. Bare: In r²SCAN charge 0 lies 0.20 eV lower, by its relaxation alone, once the defect has moved to a site nearby, which isn't counted here. Bare: In HSE06 these atoms have left their sites in the clean stack, by up to 1.8 Å: in charge +2, Al148. The energies and levels of such a charge include that rearrangement. With the passivant: In HSE06 these atoms have left their sites in the clean stack, by up to 2.6 Å: in charge +5, Zn48, O94 and Al148; in charge +4 and +2, N271, Zn48, O94 and Al148; in charge +3 and +1, Zn48 and Al148. The energies and levels of such a charge include that rearrangement. With the passivant: In charge +2 the atoms ended in different forms in HSE06 and r²SCAN, so part of their difference is one of structure. With the passivant: In HSE06's charge +5, +4, +3, +2 and +1 the stack has rebonded well beyond the defect, and an atom over 5 Å away has moved by over 1 Å. Its energy and levels include that rearrangement. ", "HSE06": 3.98, "HISS": 3.67, "r²SCAN": 3.51}]}, {"quantity": "the energy that passivation takes up, in eV, with atoms exchanged with their elements and the Fermi level at mid-gap in amorphous InGa₃Zn₂O₈", "methods_and_checks": ["Plane-wave PAW DFT, with waves that fade out about a cutoff of 510 eV and end at 561, the one k-point (¼, ¼, ¼) and 0.01 eV of Gaussian smearing. The meta-GGA r²SCAN and the screened hybrid HSE06 each relaxed all the atoms, at a fixed lattice. The learned potential PET-MAD proposed the forms. Each defect is in its lowest held charge, and a group such as OH is whole unless a note says otherwise. A layer's band edges are calculated apart, in the same functional on a k-mesh, and lined up by the potential at its inner atoms. They are the bulk material's, and lack a thin layer's confinement, though a monolayer's are those of the lone sheet. A crystal's have r²SCAN's shift from spin–orbit coupling, which nothing else has, and a glass's lie in the tails of its bands. Against 10 measured activation energies of H₂'s reaction with dangling bonds and of the H's loss, with zero-point terms, HSE06 was 0.35 eV off on average (16% of their size). That missed our marks, but beat predicting no change between like cases. The others' mean misses were: HISS 0.36 eV (17%), r²SCAN 0.39 eV (18%). At the Si and Ge of a channel, its barriers counted from H₂ in the gas were on average 0.33 eV too low (21%), and its energies to free an H atom 0.48 eV too high (18%). Some of the measured barriers count from H₂ dissolved in the oxide, which could move that first error by 0.1 eV (6%) either way. Those are all in Si, SiGe, SiC or SiO₂, and no other material's, passivant's or step's energy was checked. r²SCAN's anharmonic X–H stretches were on average 2.6% from 12 measured ones, some of them on free surfaces. That failed our check, as it did no better between like cases than predicting no change. Against 10 measured levels of dangling bonds at Si and SiC under SiO₂, HSE06 was 0.58 eV off on average (28% of the gap). That failed our check, as it did no better between like cases than predicting no change. On Si its +1/0 levels were on average 0.31 eV too low (28%), and its 0/−1 levels 0.13 eV too high (12%). On SiC those of a C adatom over a second-layer C, which may not be the measured centre, were 2.01 eV too high (62%). Against 46 measured levels of main-group defects in bulk crystals, placed in the middle of such stacks' channels, HSE06 gave a value for 43, and was 0.13 eV off on average (7% of the gap). That missed our marks, but beat predicting no change between like cases. Against 24 measured levels of transition metals placed likewise, HSE06 was 0.18 eV off on average (13% of the gap). That passed our check. Against 9 measured levels in insulators, which are less surely assigned, HSE06 gave a value for 7, and was 0.54 eV off on average (8% of the insulator's calculated gap), mostly too low. That missed our marks, but beat predicting no change between like cases. Against 36 measured valence offsets at insulators, HSE06 was 0.73 eV off on average (36% of their size), mostly too low. That missed our marks, but beat predicting no change between like cases. HSE06's isotropic hyperfine couplings were a median of 22% from 9 measured ones. That missed our marks, but beat predicting no change between like cases."], "members": [{"member": "2 H", "note": "At mid-gap HSE06 has the charge +2 when bare, and +4 with the passivant. Bare: In HSE06's charge +2 the atoms that have moved or rebonded reach nearly or right across the cell, so that form may need its own periodic images. In HSE06's charge +4 the passivant has left the vacancy's neighbours, and bonds only to O197 and O93. That charge's energies and levels are those of the open vacancy with the passivant beside it. Bare: In r²SCAN charge 0 lies 0.20 eV lower, by its relaxation alone, once the defect has moved to a site nearby, which isn't counted here. Bare: In HSE06 these atoms have left their sites in the clean stack, by up to 1.8 Å: in charge +2, Al148. The energies and levels of such a charge include that rearrangement. With the passivant: In HSE06 these atoms have left their sites in the clean stack, by up to 1.9 Å: in charge +4, +2 and 0, Al148. The energies and levels of such a charge include that rearrangement. With the passivant: In charge +4 the atoms ended in different forms in HSE06 and r²SCAN, so part of their difference is one of structure."}, {"member": "H", "note": "At mid-gap HSE06 has the charge +2 when bare, and +3 with the passivant. Bare: In HSE06's charge +2 the atoms that have moved or rebonded reach nearly or right across the cell, so that form may need its own periodic images. In HSE06's charge +3 the passivant has left the vacancy's neighbours, and bonds only to O93. That charge's energies and levels are those of the open vacancy with the passivant beside it. Bare: In r²SCAN charge 0 lies 0.20 eV lower, by its relaxation alone, once the defect has moved to a site nearby, which isn't counted here. Bare: In HSE06 these atoms have left their sites in the clean stack, by up to 1.8 Å: in charge +2, Al148. The energies and levels of such a charge include that rearrangement. With the passivant: In HSE06 these atoms have left their sites in the clean stack, by up to 2.0 Å: in charge +3, Al148; in charge +1, Ga28, Zn48 and Al148. The energies and levels of such a charge include that rearrangement. With the passivant: In HSE06's charge +1 the stack has rebonded well beyond the defect, and an atom over 5 Å away has moved by over 1 Å. Its energy and levels include that rearrangement."}, {"member": "N", "note": "At mid-gap HSE06 has the charge +2 when bare, and +4 with the passivant. Bare: In HSE06's charge +2 the atoms that have moved or rebonded reach nearly or right across the cell, so that form may need its own periodic images. In HSE06's charge +4 the passivated vacancy has moved or spread, by the test that the bare one has. Such a charge's energies and levels include that rearrangement. Bare: In r²SCAN charge 0 lies 0.20 eV lower, by its relaxation alone, once the defect has moved to a site nearby, which isn't counted here. Bare: In HSE06 these atoms have left their sites in the clean stack, by up to 1.8 Å: in charge +2, Al148. The energies and levels of such a charge include that rearrangement. With the passivant: In HSE06 these atoms have left their sites in the clean stack, by up to 2.6 Å: in charge +5, Zn48, O94 and Al148; in charge +4 and +2, N271, Zn48, O94 and Al148; in charge +3 and +1, Zn48 and Al148. The energies and levels of such a charge include that rearrangement. With the passivant: In charge +2 the atoms ended in different forms in HSE06 and r²SCAN, so part of their difference is one of structure. With the passivant: In HSE06's charge +5, +4, +3, +2 and +1 the stack has rebonded well beyond the defect, and an atom over 5 Å away has moved by over 1 Å. Its energy and levels include that rearrangement. ", "r²SCAN": 1.28}]}, {"quantity": "the level +4/+2 with the passivant, in eV over the valence edge of amorphous InGa₃Zn₂O₈", "methods_and_checks": ["Plane-wave PAW DFT, with waves that fade out about a cutoff of 510 eV and end at 561, the one k-point (¼, ¼, ¼) and 0.01 eV of Gaussian smearing. The meta-GGA r²SCAN and the screened hybrid HSE06 each relaxed all the atoms, at a fixed lattice. The learned potential PET-MAD proposed the forms. Each defect is in its lowest held charge, and a group such as OH is whole unless a note says otherwise. A layer's band edges are calculated apart, in the same functional on a k-mesh, and lined up by the potential at its inner atoms. They are the bulk material's, and lack a thin layer's confinement, though a monolayer's are those of the lone sheet. A crystal's have r²SCAN's shift from spin–orbit coupling, which nothing else has, and a glass's lie in the tails of its bands. Against 10 measured activation energies of H₂'s reaction with dangling bonds and of the H's loss, with zero-point terms, HSE06 was 0.35 eV off on average (16% of their size). That missed our marks, but beat predicting no change between like cases. The others' mean misses were: HISS 0.36 eV (17%), r²SCAN 0.39 eV (18%). At the Si and Ge of a channel, its barriers counted from H₂ in the gas were on average 0.33 eV too low (21%), and its energies to free an H atom 0.48 eV too high (18%). Some of the measured barriers count from H₂ dissolved in the oxide, which could move that first error by 0.1 eV (6%) either way. Those are all in Si, SiGe, SiC or SiO₂, and no other material's, passivant's or step's energy was checked. r²SCAN's anharmonic X–H stretches were on average 2.6% from 12 measured ones, some of them on free surfaces. That failed our check, as it did no better between like cases than predicting no change. Against 10 measured levels of dangling bonds at Si and SiC under SiO₂, HSE06 was 0.58 eV off on average (28% of the gap). That failed our check, as it did no better between like cases than predicting no change. On Si its +1/0 levels were on average 0.31 eV too low (28%), and its 0/−1 levels 0.13 eV too high (12%). On SiC those of a C adatom over a second-layer C, which may not be the measured centre, were 2.01 eV too high (62%). Against 46 measured levels of main-group defects in bulk crystals, placed in the middle of such stacks' channels, HSE06 gave a value for 43, and was 0.13 eV off on average (7% of the gap). That missed our marks, but beat predicting no change between like cases. Against 24 measured levels of transition metals placed likewise, HSE06 was 0.18 eV off on average (13% of the gap). That passed our check. Against 9 measured levels in insulators, which are less surely assigned, HSE06 gave a value for 7, and was 0.54 eV off on average (8% of the insulator's calculated gap), mostly too low. That missed our marks, but beat predicting no change between like cases. Against 36 measured valence offsets at insulators, HSE06 was 0.73 eV off on average (36% of their size), mostly too low. That missed our marks, but beat predicting no change between like cases. HSE06's isotropic hyperfine couplings were a median of 22% from 9 measured ones. That missed our marks, but beat predicting no change between like cases."], "members": [{"member": "2 H", "note": "In HSE06's charge +4 the passivant has left the vacancy's neighbours, and bonds only to O197 and O93. That charge's energies and levels are those of the open vacancy with the passivant beside it. Bare: In r²SCAN charge 0 lies 0.20 eV lower, by its relaxation alone, once the defect has moved to a site nearby, which isn't counted here. Bare: In HSE06 these atoms have left their sites in the clean stack, by up to 1.8 Å: in charge +2, Al148. The energies and levels of such a charge include that rearrangement. With the passivant: In HSE06 these atoms have left their sites in the clean stack, by up to 1.9 Å: in charge +4, +2 and 0, Al148. The energies and levels of such a charge include that rearrangement. With the passivant: In charge +4 the atoms ended in different forms in HSE06 and r²SCAN, so part of their difference is one of structure.", "HSE06": 2.4, "HISS": 2.98, "TASK": 1.34, "r²SCAN": 1.45}, {"member": "N", "note": "In HSE06's charge +4 the passivated vacancy has moved or spread, by the test that the bare one has. Such a charge's energies and levels include that rearrangement. Bare: In r²SCAN charge 0 lies 0.20 eV lower, by its relaxation alone, once the defect has moved to a site nearby, which isn't counted here. Bare: In HSE06 these atoms have left their sites in the clean stack, by up to 1.8 Å: in charge +2, Al148. The energies and levels of such a charge include that rearrangement. With the passivant: In HSE06 these atoms have left their sites in the clean stack, by up to 2.6 Å: in charge +5, Zn48, O94 and Al148; in charge +4 and +2, N271, Zn48, O94 and Al148; in charge +3 and +1, Zn48 and Al148. The energies and levels of such a charge include that rearrangement. With the passivant: In charge +2 the atoms ended in different forms in HSE06 and r²SCAN, so part of their difference is one of structure. With the passivant: In HSE06's charge +5, +4, +3, +2 and +1 the stack has rebonded well beyond the defect, and an atom over 5 Å away has moved by over 1 Å. Its energy and levels include that rearrangement. ", "HSE06": 1.71, "HISS": 2.22, "TASK": 0.74, "r²SCAN": 0.78}], "agreement": {"margin": 0.05, "HISS against HSE06": {"on_each_member's_sign": {"agree": 2, "disagree": 0}, "on_each_pair's_order": {"agree": 1, "disagree": 0}, "mean_difference": 0.545, "mean_absolute_difference_as_percent_of_the_mean_size": 26.5, "mean_absolute_difference_in_changes_between_members_as_percent_of_their_mean_size": 10.1}, "TASK against HSE06": {"on_each_member's_sign": {"agree": 2, "disagree": 0}, "on_each_pair's_order": {"agree": 1, "disagree": 0}, "mean_difference": -1.01, "mean_absolute_difference_as_percent_of_the_mean_size": 49.4, "mean_absolute_difference_in_changes_between_members_as_percent_of_their_mean_size": 13.0}, "r²SCAN against HSE06": {"on_each_member's_sign": {"agree": 2, "disagree": 0}, "on_each_pair's_order": {"agree": 1, "disagree": 0}, "mean_difference": -0.94, "mean_absolute_difference_as_percent_of_the_mean_size": 45.7, "mean_absolute_difference_in_changes_between_members_as_percent_of_their_mean_size": 2.9}}}, {"quantity": "the level +2/+1 with the passivant, in eV over the valence edge of amorphous InGa₃Zn₂O₈", "methods_and_checks": ["Plane-wave PAW DFT, with waves that fade out about a cutoff of 510 eV and end at 561, the one k-point (¼, ¼, ¼) and 0.01 eV of Gaussian smearing. The meta-GGA r²SCAN and the screened hybrid HSE06 each relaxed all the atoms, at a fixed lattice. The learned potential PET-MAD proposed the forms. Each defect is in its lowest held charge, and a group such as OH is whole unless a note says otherwise. A layer's band edges are calculated apart, in the same functional on a k-mesh, and lined up by the potential at its inner atoms. They are the bulk material's, and lack a thin layer's confinement, though a monolayer's are those of the lone sheet. A crystal's have r²SCAN's shift from spin–orbit coupling, which nothing else has, and a glass's lie in the tails of its bands. Against 10 measured activation energies of H₂'s reaction with dangling bonds and of the H's loss, with zero-point terms, HSE06 was 0.35 eV off on average (16% of their size). That missed our marks, but beat predicting no change between like cases. The others' mean misses were: HISS 0.36 eV (17%), r²SCAN 0.39 eV (18%). At the Si and Ge of a channel, its barriers counted from H₂ in the gas were on average 0.33 eV too low (21%), and its energies to free an H atom 0.48 eV too high (18%). Some of the measured barriers count from H₂ dissolved in the oxide, which could move that first error by 0.1 eV (6%) either way. Those are all in Si, SiGe, SiC or SiO₂, and no other material's, passivant's or step's energy was checked. r²SCAN's anharmonic X–H stretches were on average 2.6% from 12 measured ones, some of them on free surfaces. That failed our check, as it did no better between like cases than predicting no change. Against 10 measured levels of dangling bonds at Si and SiC under SiO₂, HSE06 was 0.58 eV off on average (28% of the gap). That failed our check, as it did no better between like cases than predicting no change. On Si its +1/0 levels were on average 0.31 eV too low (28%), and its 0/−1 levels 0.13 eV too high (12%). On SiC those of a C adatom over a second-layer C, which may not be the measured centre, were 2.01 eV too high (62%). Against 46 measured levels of main-group defects in bulk crystals, placed in the middle of such stacks' channels, HSE06 gave a value for 43, and was 0.13 eV off on average (7% of the gap). That missed our marks, but beat predicting no change between like cases. Against 24 measured levels of transition metals placed likewise, HSE06 was 0.18 eV off on average (13% of the gap). That passed our check. Against 9 measured levels in insulators, which are less surely assigned, HSE06 gave a value for 7, and was 0.54 eV off on average (8% of the insulator's calculated gap), mostly too low. That missed our marks, but beat predicting no change between like cases. Against 36 measured valence offsets at insulators, HSE06 was 0.73 eV off on average (36% of their size), mostly too low. That missed our marks, but beat predicting no change between like cases. HSE06's isotropic hyperfine couplings were a median of 22% from 9 measured ones. That missed our marks, but beat predicting no change between like cases."], "members": [{"member": "2 H", "note": "In HSE06 these two charges are never the lowest together. In HSE06's charge +4 the passivant has left the vacancy's neighbours, and bonds only to O197 and O93. That charge's energies and levels are those of the open vacancy with the passivant beside it. Bare: In r²SCAN charge 0 lies 0.20 eV lower, by its relaxation alone, once the defect has moved to a site nearby, which isn't counted here. Bare: In HSE06 these atoms have left their sites in the clean stack, by up to 1.8 Å: in charge +2, Al148. The energies and levels of such a charge include that rearrangement. With the passivant: In HSE06 these atoms have left their sites in the clean stack, by up to 1.9 Å: in charge +4, +2 and 0, Al148. The energies and levels of such a charge include that rearrangement. With the passivant: In charge +4 the atoms ended in different forms in HSE06 and r²SCAN, so part of their difference is one of structure.", "HSE06": 5.81, "HISS": 6.71, "TASK": 4.94, "r²SCAN": 4.59}, {"member": "N", "note": "In HSE06's charge +4 the passivated vacancy has moved or spread, by the test that the bare one has. Such a charge's energies and levels include that rearrangement. Bare: In r²SCAN charge 0 lies 0.20 eV lower, by its relaxation alone, once the defect has moved to a site nearby, which isn't counted here. Bare: In HSE06 these atoms have left their sites in the clean stack, by up to 1.8 Å: in charge +2, Al148. The energies and levels of such a charge include that rearrangement. With the passivant: In HSE06 these atoms have left their sites in the clean stack, by up to 2.6 Å: in charge +5, Zn48, O94 and Al148; in charge +4 and +2, N271, Zn48, O94 and Al148; in charge +3 and +1, Zn48 and Al148. The energies and levels of such a charge include that rearrangement. With the passivant: In charge +2 the atoms ended in different forms in HSE06 and r²SCAN, so part of their difference is one of structure. With the passivant: In HSE06's charge +5, +4, +3, +2 and +1 the stack has rebonded well beyond the defect, and an atom over 5 Å away has moved by over 1 Å. Its energy and levels include that rearrangement. ", "r²SCAN": 1.12}]}, {"quantity": "the level +1/0 with the passivant, in eV over the valence edge of amorphous InGa₃Zn₂O₈", "methods_and_checks": ["Plane-wave PAW DFT, with waves that fade out about a cutoff of 510 eV and end at 561, the one k-point (¼, ¼, ¼) and 0.01 eV of Gaussian smearing. The meta-GGA r²SCAN and the screened hybrid HSE06 each relaxed all the atoms, at a fixed lattice. The learned potential PET-MAD proposed the forms. Each defect is in its lowest held charge, and a group such as OH is whole unless a note says otherwise. A layer's band edges are calculated apart, in the same functional on a k-mesh, and lined up by the potential at its inner atoms. They are the bulk material's, and lack a thin layer's confinement, though a monolayer's are those of the lone sheet. A crystal's have r²SCAN's shift from spin–orbit coupling, which nothing else has, and a glass's lie in the tails of its bands. Against 10 measured activation energies of H₂'s reaction with dangling bonds and of the H's loss, with zero-point terms, HSE06 was 0.35 eV off on average (16% of their size). That missed our marks, but beat predicting no change between like cases. The others' mean misses were: HISS 0.36 eV (17%), r²SCAN 0.39 eV (18%). At the Si and Ge of a channel, its barriers counted from H₂ in the gas were on average 0.33 eV too low (21%), and its energies to free an H atom 0.48 eV too high (18%). Some of the measured barriers count from H₂ dissolved in the oxide, which could move that first error by 0.1 eV (6%) either way. Those are all in Si, SiGe, SiC or SiO₂, and no other material's, passivant's or step's energy was checked. r²SCAN's anharmonic X–H stretches were on average 2.6% from 12 measured ones, some of them on free surfaces. That failed our check, as it did no better between like cases than predicting no change. Against 10 measured levels of dangling bonds at Si and SiC under SiO₂, HSE06 was 0.58 eV off on average (28% of the gap). That failed our check, as it did no better between like cases than predicting no change. On Si its +1/0 levels were on average 0.31 eV too low (28%), and its 0/−1 levels 0.13 eV too high (12%). On SiC those of a C adatom over a second-layer C, which may not be the measured centre, were 2.01 eV too high (62%). Against 46 measured levels of main-group defects in bulk crystals, placed in the middle of such stacks' channels, HSE06 gave a value for 43, and was 0.13 eV off on average (7% of the gap). That missed our marks, but beat predicting no change between like cases. Against 24 measured levels of transition metals placed likewise, HSE06 was 0.18 eV off on average (13% of the gap). That passed our check. Against 9 measured levels in insulators, which are less surely assigned, HSE06 gave a value for 7, and was 0.54 eV off on average (8% of the insulator's calculated gap), mostly too low. That missed our marks, but beat predicting no change between like cases. Against 36 measured valence offsets at insulators, HSE06 was 0.73 eV off on average (36% of their size), mostly too low. That missed our marks, but beat predicting no change between like cases. HSE06's isotropic hyperfine couplings were a median of 22% from 9 measured ones. That missed our marks, but beat predicting no change between like cases."], "members": [{"member": "2 H", "note": "In HSE06 these two charges are never the lowest together. In HSE06's charge +4 the passivant has left the vacancy's neighbours, and bonds only to O197 and O93. That charge's energies and levels are those of the open vacancy with the passivant beside it. Bare: In r²SCAN charge 0 lies 0.20 eV lower, by its relaxation alone, once the defect has moved to a site nearby, which isn't counted here. Bare: In HSE06 these atoms have left their sites in the clean stack, by up to 1.8 Å: in charge +2, Al148. The energies and levels of such a charge include that rearrangement. With the passivant: In HSE06 these atoms have left their sites in the clean stack, by up to 1.9 Å: in charge +4, +2 and 0, Al148. The energies and levels of such a charge include that rearrangement. With the passivant: In charge +4 the atoms ended in different forms in HSE06 and r²SCAN, so part of their difference is one of structure.", "HISS": 1.55, "TASK": 0.15, "r²SCAN": 0.38}, {"member": "N", "note": "In HSE06 these two charges are never the lowest together. In HSE06's charge +4 the passivated vacancy has moved or spread, by the test that the bare one has. Such a charge's energies and levels include that rearrangement. Bare: In r²SCAN charge 0 lies 0.20 eV lower, by its relaxation alone, once the defect has moved to a site nearby, which isn't counted here. Bare: In HSE06 these atoms have left their sites in the clean stack, by up to 1.8 Å: in charge +2, Al148. The energies and levels of such a charge include that rearrangement. With the passivant: In HSE06 these atoms have left their sites in the clean stack, by up to 2.6 Å: in charge +5, Zn48, O94 and Al148; in charge +4 and +2, N271, Zn48, O94 and Al148; in charge +3 and +1, Zn48 and Al148. The energies and levels of such a charge include that rearrangement. With the passivant: In charge +2 the atoms ended in different forms in HSE06 and r²SCAN, so part of their difference is one of structure. With the passivant: In HSE06's charge +5, +4, +3, +2 and +1 the stack has rebonded well beyond the defect, and an atom over 5 Å away has moved by over 1 Å. Its energy and levels include that rearrangement. "}]}]}